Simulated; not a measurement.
{"formula": "MnPtSbO6", "space_group": "Pc", "property": "Mössbauer parameters", "of": {"nucleus": "121Sb"}, "method": {"name": "r²SCAN", "program": "dft", "known_error": "In our tests its isomer shifts missed 16 measured ones by 0.5 mm/s on average, and its quadrupole couplings missed 83 measured ones of various elements, three of them Sb's, by 10% in the median."}, "notes": ["The parameters are for atoms at rest. Velocities are for the γ ray of 37.13 keV. They are calculated without the U, on the structure and in the magnetic order that r²SCAN+U gave. The coupling is eQVzz, for the ground level's tabulated quadrupole moment Q of −543 mb (Stone, IAEA, INDC(NDS)-0833, 2021).", "The hyperfine field rests on the calculated magnetic order, leaves out its orbital and dipolar parts, and isn't given as a value. At Sb in Pd₂MnSb it was 15% too large (Phys. Rev. C 13, OSTI 7362589).", "The isomer shift is against InSb, from the density at the nucleus by a straight line that is fitted to the measured shifts of 16 sites. In our tests that line put InSb itself at +0.47 mm/s, and not at zero. How well it ranks similar crystals hasn't been tested.", "Spin–orbit coupling is left out, which can move the gradients at and beside Pt and Sb. In our tests it moved some heavy elements' by next to nothing, and Bi's in Bi₂Se₃ by over half.", "The gradients are those of the magnetic state, whose order, uneven filling of the orbitals or slight distortion can give a site a gradient or an asymmetry that the structure's symmetry forbids.", "Where the asymmetry is near 1, the signs and Vzz's axis say little.", "The remaining notes are on the crystal's structure and ground state.", "In our tests on oxides, the gap in r²SCAN with a U missed measured ones by 0.5 eV on average, and was about as often too wide as too narrow.", "r²SCAN+U can choose the wrong magnetic order, or give one to a crystal that really has none."], "caution": "The crystal's structure or ground state is in some doubt; see the notes after the results.", "structure": {"cell": {"a": 4.599, "b": 4.603, "c": 10.301, "beta": 114.88}, "sites": [["Mn", "2a", 0, 0.2488, 0], ["Pt", "2a", 0.3324, 0.2391, 0.3342], ["Sb", "2a", 0.665, 0.2629, 0.6681], ["O", "2a", 0.0229, 0.0729, 0.8351], ["O", "2a", 0.3105, 0.4483, 0.5018], ["O", "2a", 0.3619, 0.0401, 0.1679], ["O", "2a", 0.6364, 0.4602, 0.8319], ["O", "2a", 0.6959, 0.0611, 0.5022], ["O", "2a", 0.9728, 0.4272, 0.1634]], "relaxed_in": "r²SCAN+U (U = 1.7 eV on Mn)", "starting_structure": "a guess, made by putting other elements into another crystal's structure, and relaxing or resizing it with learned potentials"}, "values": {"sites": {"Sb": {"isomer_shift_mm_per_s": 7.04, "quadrupole_coupling_mm_per_s": -2.6, "Vzz_1e21_V_per_m2": 5.93, "asymmetry": 0.87, "Vzz_axis": "at 64° to its shortest bond (to O)", "contact_hyperfine_field_T": null}}}, "ground_state": {"method": "r²SCAN+U", "program": "dft", "energy_above_hull_meV_per_atom": 16, "magnetic_order": "ferromagnetic"}, "notes_on_the_results": {"notes": ["At Sb the calculation gives a contact hyperfine field of +55.0 T, counted as positive along the crystal's net spin moment.", "By Löwdin's projections, Sb's valence shell holds 1.03 s and 1.74 p electrons, of which the p orbital along the axis of Vzz holds 0.57 electrons, and the two across it 0.59 each on average. These counts move charge from anions to cations, so they compare only between sites with like neighbours, and to about 0.03 electron. In our tests an imbalance of under 0.2 electron followed the gradient poorly. In a few test crystals an s electron was worth about −19 mm/s of shift, and a p electron +1.", "The remaining notes are on the crystal's structure and ground state.", "The electrons with a U may settle in several states, and this is the lowest that a search found in this cell."]}, "run_times": {"this_property": ["r²SCAN single point (18 atoms, 48 k-points, spin-polarised): 53 s on 4 vCPUs (AMD EPYC).", "r²SCAN single point, 2 runs (18 atoms, 196 k-points, spin-polarised): 57 to 59 s each on 16 vCPUs (AMD EPYC).", "r²SCAN single point with electric field gradients (18 atoms, 196 k-points, spin-polarised): 52 s on 16 vCPUs (AMD EPYC).", "Together these used 48 vCPU-minutes."]}}